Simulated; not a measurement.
{"material": "amorphous SiO₂/largely crystalline HfO₂ with an oxide layer of Eu, at 3.6×10¹⁴ cations/cm²", "family": "thinner and thicker dipole layers between amorphous silica and largely crystalline hafnia", "design": {"dopant": "Eu", "codopant": null, "share": 50, "cations": 4}, "added_cations_1e14_per_cm2": {"Eu": 3.63}, "method": "Learned potentials made this structure. NEP89 quenched the two films, and PET-MAD relaxed them, and then, with every mass set to 25 u, melted the middle of the stack at 5000 K, held it at 3200 K for 4.5 ps, cooled it to 1400 K in 9 ps and then to 100 K, and relaxed it. r²SCAN in VASP at 420 eV (PAW, Γ point, dipole correction) then relaxed it for up to 12 steps, towards 0.12 eV/Å. Atoms tagged 0 stayed where the potentials put them, and those tagged 2 moved as one body. A threshold shift is the vacuum step of a blank, which is the same stack with a layer of HfO₂, less this stack's. The learned potential is poor for open 4f shells, so it melted Y in place of Eu, and only the DFT relaxation tells the two apart. There Eu is trivalent, with its 4f electrons held in the core, so their levels are left out of the gap. Our DFT code has no PAW file of Eu, Gd or Yb with 4f in the core, so VASP calculated these cells. The undoped ones are our DFT code's. The blank's layer has as many cations as this one. What HSE06 adds to the blank is taken from a blank with eight. No cell was tested for whether bonds still join the silica to the hafnia.", "check_against_measurements": "At this dose the method failed its check. With La, Al and Y, mean shifts from the blank were 0.165 V off, where predicting no shift gives 0.166, though the three came out in the measured order. From the stack with no layer, which wasn't the check's zero, they were 0.05 V off. The measured values were interpolated or scaled from other doses, and the other elements and quantities are unchecked at this one. No measured shift was compared for Eu.", "limits": "There is no silicon channel, gate metal or fixed charge, and the layer was put at the interface by hand. The potentials have no explicit long-range electrostatics. PET-MAD's energies favour large dipoles more than r²SCAN's do, so it probably exaggerates differences between layers. The slab's free faces can set its gap. The melt's height is fixed by an assumed volume for each oxide, which the added thickness mostly repeats.", "note": "This is one small glass. Its step scatters from glass to glass by 0.6 to 1.2 V, depending on the layer, so only the mean of many is a prediction. A state's shares are of its weight inside VASP's PAW spheres, and another division would give other shares.", "zero_of_the_shifts": "The blank only adds HfO₂ to HfO₂, which should shift nothing, yet its vacuum step lies 0.21 ± 0.05 V from that of the stack with no layer, for an unknown cause. So the zero of these shifts is unsure by about that much, and those from the blank were mostly more negative than the measured ones.", "threshold_shift_of_all_cells_V": {"mean": -0.26, "standard_error": 0.078, "cells": 127, "mean_from_the_stack_with_no_layer": -0.049}, "r2SCAN": {"vacuum_step_hafnia_less_silica_eV": 0.755, "slab_gap_eV": 3.983, "highest_filled_state_shares": {"Si": 0.0, "O": 0.92, "Hf": 0.08, "Eu": 0.0}, "lowest_empty_state_shares": {"Si": 0.03, "O": 0.21, "Hf": 0.45, "Eu": 0.31}, "threshold_shift_V": -1.253, "largest_force_left_eV_per_angstrom": 0.119, "dopants": {"Eu": {"effective_coordination_number": 5.36, "oxygen_bond_angstrom": 2.307, "share_of_its_oxygens_on_Si": 0.57, "share_of_its_oxygens_on_Hf": 0.81}}, "Si_O_Si_bridges": 38, "oxygens_on_one_Si": 20, "O_O_bonds": 0}, "structure_from_the_learned_potentials": {"cell_angstrom": [10.5, 10.5, 29.0], "elements": "Si O O Si Si Si Si O O Si Si O Si O O O O O O Si O O Si O O O O Si O Si O Si O O O O O O Si O O O Si O Si O Si Si O Si O Si Si O O Si O O O O O O O Si O Si O O O O O O O O O O Hf O O O O O O Hf Hf O Hf Hf Hf Hf O Hf O O Hf Hf Hf O O O O O O Hf Hf O O O O O O O Hf O O Hf O O O O O Hf O Hf O O O O O O O Hf O Hf O Hf Hf O O O Hf O Hf Hf O Eu O O Eu O Eu O O Eu", "tags": "1110011111001010100011011001101010001010101110000111001010011011011101011112112112111111121112112111212211211121221112212111221212211211211122111111111111", "positions_angstrom": [[9.84, 9.776, 13.797], [4.926, 4.801, 10.542], [2.209, 8.405, 10.858], [3.596, 3.694, 6.696], [5.059, 10.08, 8.516], [9.607, 3.311, 11.938], [4.137, 5.23, 16.814], [0.252, 9.856, 12.43], [1.984, 8.785, 16.806], [2.12, 7.04, 11.702], [6.963, 6.134, 8.283], [6.933, 4.547, 8.574], [0.399, 0.446, 11.226], [4.485, 0.013, 5.305], [2.865, 6.223, 16.76], [4.47, 0.942, 7.819], [3.865, 9.819, 12.321], [0.477, 1.61, 7.962], [4.698, 9.013, 7.368], [1.615, 8.083, 7.154], [5.714, 8.797, 14.88], [10.314, 5.913, 9.394], [4.222, 6.594, 6.648], [0.008, 5.917, 15.336], [9.31, 3.84, 13.447], [10.227, 4.294, 7.305], [6.672, 10.283, 8.682], [3.058, 9.801, 10.95], [3.955, 2.328, 14.424], [5.058, 1.201, 6.302], [10.352, 1.861, 11.88], [3.952, 9.093, 5.904], [10.114, 0.069, 9.852], [4.401, 7.62, 5.368], [2.312, 8.982, 5.945], [0.42, 6.954, 7.082], [0.721, 6.265, 18.551], [8.428, 6.353, 7.58], [5.389, 3.976, 9.254], [5.656, 6.439, 7.391], [1.987, 0.517, 10.844], [4.059, 3.789, 8.243], [2.811, 3.31, 14.995], [3.413, 3.718, 16.572], [7.44, 2.232, 10.159], [4.502, 2.638, 5.852], [7.608, 0.792, 7.783], [0.862, 3.185, 7.78], [8.03, 2.126, 8.654], [7.096, 7.307, 11.302], [0.893, 6.896, 12.764], [0.885, 4.974, 10.145], [9.959, 5.845, 7.821], [2.048, 3.235, 6.679], [8.525, 6.796, 11.81], [10.395, 0.1, 8.216], [6.887, 7.033, 9.703], [1.39, 3.783, 9.206], [3.802, 5.15, 6.047], [4.226, 9.787, 9.837], [7.595, 0.846, 10.971], [8.996, 0.065, 7.354], [8.689, 3.973, 16.494], [7.217, 10.461, 12.244], [0.916, 9.347, 7.955], [8.811, 8.783, 18.276], [5.875, 2.552, 9.928], [6.791, 8.931, 11.776], [6.688, 1.162, 6.467], [0.142, 4.456, 11.477], [2.917, 7.122, 7.563], [7.36, 9.205, 17.682], [10.374, 0.151, 15.034], [5.151, 0.6, 16.153], [1.346, 2.775, 15.233], [6.844, 0.23, 23.695], [6.94, 4.703, 15.507], [9.405, 8.25, 14.193], [8.774, 6.006, 22.055], [6.112, 1.2, 18.523], [8.438, 10.466, 13.3], [10.038, 3.966, 21.313], [3.437, 6.809, 12.649], [9.524, 6.25, 13.469], [4.348, 1.997, 17.53], [6.304, 3.676, 13.864], [1.096, 10.32, 17.854], [6.724, 5.485, 18.991], [0.199, 2.431, 20.098], [5.372, 5.806, 22.564], [9.41, 7.838, 17.089], [5.706, 2.231, 20.675], [2.877, 4.673, 14.105], [3.685, 9.398, 22.523], [4.79, 8.355, 13.197], [10.449, 5.836, 20.625], [7.711, 7.584, 21.348], [4.11, 2.701, 19.374], [4.782, 5.364, 18.271], [5.103, 5.611, 15.563], [6.756, 4.808, 23.538], [8.835, 5.447, 19.145], [0.476, 7.507, 21.819], [5.604, 9.849, 22.504], [2.432, 7.458, 18.404], [6.431, 8.099, 19.874], [7.518, 2.673, 21.605], [6.486, 5.87, 20.888], [7.778, 1.604, 15.722], [2.816, 0.734, 17.04], [2.096, 2.469, 21.439], [1.166, 8.812, 19.155], [2.848, 0.541, 21.267], [6.17, 7.877, 22.675], [9.422, 2.238, 18.554], [9.658, 5.803, 17.311], [3.448, 7.545, 20.078], [6.49, 0.262, 20.887], [4.73, 4.093, 21.541], [3.235, 8.468, 14.533], [3.618, 6.538, 23.066], [2.901, 3.969, 20.534], [5.918, 3.142, 16.58], [3.836, 9.54, 16.107], [8.653, 9.264, 21.966], [9.997, 0.798, 21.41], [9.057, 7.999, 19.709], [9.009, 2.393, 23.644], [7.781, 6.182, 14.467], [1.945, 5.632, 21.032], [4.565, 1.284, 22.091], [5.66, 9.633, 19.004], [9.633, 10.15, 18.493], [8.286, 0.922, 22.525], [1.429, 0.856, 19.499], [10.33, 9.4, 20.78], [8.41, 4.049, 22.74], [4.482, 8.576, 17.675], [4.006, 10.445, 19.756], [6.811, 3.547, 19.132], [2.568, 7.665, 21.822], [1.563, 9.596, 21.571], [7.673, 2.328, 17.692], [5.932, 1.791, 14.692], [2.142, 5.822, 10.653], [2.036, 6.653, 14.764], [5.915, 6.75, 12.309], [6.04, 0.641, 13.088], [4.745, 4.857, 12.638], [8.28, 3.326, 11.015], [7.541, 8.034, 15.713], [7.373, 6.16, 17.082], [1.383, 3.726, 19.216], [9.807, 2.334, 15.057]]}, "structure_after_r2SCAN": {"cell_angstrom": [10.5, 10.5, 29.0], "elements": "Si O O Si Si Si Si O O Si Si O Si O O O O O O Si O O Si O O O O Si O Si O Si O O O O O O Si O O O Si O Si O Si Si O Si O Si Si O O Si O O O O O O O Si O Si O O O O O O O O O O Hf O O O O O O Hf Hf O Hf Hf Hf Hf O Hf O O Hf Hf Hf O O O O O O Hf Hf O O O O O O O Hf O O Hf O O O O O Hf O Hf O O O O O O O Hf O Hf O Hf Hf O O O Hf O Hf Hf O Eu O O Eu O Eu O O Eu", "tags": "1110011111001010100011011001101010001010101110000111001010011011011101011112112112111111121112112111212211211121221112212111221212211211211122111111111111", "positions_angstrom": [[9.945, 9.696, 13.742], [4.943, 4.816, 10.553], [2.246, 8.417, 10.853], [3.596, 3.694, 6.696], [5.059, 10.08, 8.516], [9.666, 3.304, 11.903], [4.312, 5.144, 16.744], [0.337, 9.826, 12.371], [2.163, 8.674, 16.745], [2.2, 7.035, 11.681], [6.963, 6.134, 8.283], [6.933, 4.547, 8.574], [0.447, 0.44, 11.197], [4.485, 0.013, 5.305], [3.044, 6.139, 16.726], [4.47, 0.942, 7.819], [3.933, 9.854, 12.28], [0.477, 1.61, 7.962], [4.698, 9.013, 7.368], [1.615, 8.083, 7.154], [5.771, 8.738, 14.839], [10.334, 5.92, 9.386], [4.222, 6.594, 6.648], [0.051, 5.837, 15.279], [9.397, 3.829, 13.411], [10.227, 4.294, 7.305], [6.672, 10.283, 8.682], [3.085, 9.815, 10.944], [4.172, 2.411, 14.293], [5.058, 1.201, 6.302], [10.407, 1.852, 11.864], [3.952, 9.093, 5.904], [10.125, 0.068, 9.844], [4.401, 7.62, 5.368], [2.312, 8.982, 5.945], [0.42, 6.954, 7.082], [0.897, 6.192, 18.481], [8.428, 6.353, 7.58], [5.388, 3.986, 9.269], [5.656, 6.439, 7.391], [2.025, 0.536, 10.794], [4.059, 3.789, 8.243], [2.973, 3.276, 14.951], [3.59, 3.63, 16.526], [7.457, 2.242, 10.165], [4.502, 2.638, 5.852], [7.608, 0.792, 7.783], [0.862, 3.185, 7.78], [8.03, 2.126, 8.654], [7.167, 7.276, 11.292], [0.957, 6.859, 12.712], [0.927, 5.0, 10.131], [9.959, 5.845, 7.821], [2.048, 3.235, 6.679], [8.594, 6.724, 11.766], [10.395, 0.1, 8.216], [6.907, 7.024, 9.692], [1.39, 3.783, 9.206], [3.802, 5.15, 6.047], [4.23, 9.766, 9.813], [7.632, 0.866, 10.98], [8.996, 0.065, 7.354], [8.84, 3.882, 16.481], [7.304, 10.418, 12.223], [0.916, 9.347, 7.955], [9.009, 8.725, 18.206], [5.89, 2.562, 9.944], [6.905, 8.908, 11.706], [6.688, 1.162, 6.467], [0.198, 4.465, 11.465], [2.917, 7.122, 7.563], [7.547, 9.157, 17.645], [10.501, 0.041, 14.984], [5.276, 0.57, 16.081], [1.551, 2.64, 15.193], [7.033, 0.155, 23.617], [7.128, 4.626, 15.489], [9.525, 8.168, 14.111], [8.963, 5.932, 21.976], [6.281, 1.132, 18.454], [8.544, 10.407, 13.258], [10.227, 3.891, 21.235], [3.516, 6.83, 12.622], [9.614, 6.152, 13.398], [4.526, 1.926, 17.505], [6.578, 3.57, 13.848], [1.306, 10.228, 17.816], [6.899, 5.422, 18.938], [0.399, 2.345, 20.049], [5.561, 5.732, 22.486], [9.584, 7.746, 17.04], [5.888, 2.18, 20.634], [2.941, 4.682, 14.123], [3.874, 9.323, 22.444], [4.858, 8.38, 13.142], [10.633, 5.759, 20.578], [7.9, 7.51, 21.27], [4.301, 2.636, 19.329], [4.985, 5.278, 18.188], [5.266, 5.498, 15.47], [6.946, 4.733, 23.46], [8.996, 5.422, 19.102], [0.666, 7.432, 21.74], [5.793, 9.774, 22.426], [2.614, 7.373, 18.36], [6.619, 8.028, 19.806], [7.707, 2.598, 21.527], [6.683, 5.801, 20.821], [7.914, 1.49, 15.713], [3.001, 0.649, 17.016], [2.285, 2.395, 21.361], [1.368, 8.727, 19.104], [3.038, 0.466, 21.189], [6.359, 7.802, 22.596], [9.588, 2.164, 18.531], [9.822, 5.732, 17.281], [3.648, 7.449, 20.011], [6.679, 0.187, 20.809], [4.919, 4.019, 21.463], [3.315, 8.552, 14.445], [3.807, 6.463, 22.988], [3.086, 3.894, 20.471], [6.093, 3.072, 16.534], [4.004, 9.494, 16.06], [8.842, 9.189, 21.888], [10.186, 0.723, 21.332], [9.244, 7.961, 19.644], [9.198, 2.319, 23.566], [7.882, 6.093, 14.38], [2.134, 5.558, 20.954], [4.754, 1.209, 22.013], [5.857, 9.567, 18.95], [9.85, 10.086, 18.369], [8.475, 0.847, 22.447], [1.608, 0.764, 19.451], [10.525, 9.316, 20.739], [8.6, 3.974, 22.661], [4.67, 8.532, 17.617], [4.198, 10.377, 19.685], [7.002, 3.493, 19.065], [2.757, 7.59, 21.744], [1.752, 9.522, 21.492], [7.849, 2.255, 17.666], [6.11, 1.738, 14.675], [2.196, 5.843, 10.596], [2.084, 6.729, 14.791], [5.993, 6.757, 12.314], [6.122, 0.525, 13.108], [4.875, 4.777, 12.739], [8.344, 3.334, 10.976], [7.666, 7.979, 15.631], [7.541, 6.073, 17.019], [1.578, 3.631, 19.148], [9.959, 2.264, 15.003]]}, "run_times": ["melt and quench of 2 cells with the learned potential PET-MAD, 64 runs (154 atoms): 1,886 to 5,614 s each on 4 vCPUs (AMD EPYC, Intel Xeon).", "r²SCAN relaxation in VASP, 127 runs (154 atoms): 874 to 3,984 s each on 16 vCPUs (AMD EPYC, Intel Xeon).", "HSE06 single point in VASP, 4 runs (154 atoms): 1,485 to 1,872 s each on 16 vCPUs (AMD EPYC, Intel Xeon)."]}